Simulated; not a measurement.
{"formula": "YAg3Te3", "space_group": "R-3", "property": "Seebeck coefficient against doping and temperature", "of": {"carriers": "holes"}, "method": {"name": "Boltzmann equation at a constant relaxation time, on HSE06's bands with spin–orbit coupling, as our own script fitted them to its levels and r²SCAN's", "program": "The DFT code and BoltzTraP2 26.3.1", "known_error": "In our only tests with gaps over 1 eV in r²SCAN, on three oxides and TiCoSb, whose gaps reach 2.2 eV, it fell short of all 14 measured coefficients, typically by a third."}, "notes": ["BoltzTraP2 interpolated the bands from 195 k-points that symmetry leaves distinct, and misses further points near the edges by about 2 meV.", "Each mass is that of one parabolic band with as many holes and the same conductivity or Seebeck coefficient.", "The values without an axis are for grains of all orientations side by side.", "While one sign of carrier conducts, the coefficient depends on how the relaxation time changes with energy, and not on its length. The second set of values has scattering in proportion to the density of states, which in doped crystals missed measurements by more, nearly always falling short, and sometimes had the wrong sign.", "Doping only moves the Fermi level in the static crystal's bands, which is crude at 10²¹ per cm³. Phonon drag and polarons are left out, and whether the crystal can be so doped or so heated isn't calculated.", "The remaining notes are on the crystal's structure and ground state.", "r²SCAN+rVV10 puts Cu's and Ag's filled d levels too high, so such a compound's gap is typically 0.6 to 1.1 eV too narrow, and can close.", "With spin–orbit coupling a gap in r²SCAN+rVV10 is usually too narrow, so it needn't be nearer the real one than the gap without."], "values": {"net_doping_per_cm3": [1e+18, 1e+19, 1e+20, 1e+21], "seebeck_coefficient_microvolt_per_K": {"300 K": [330, 154, 83, 30], "600 K": [469, 283, 159, 58], "900 K": [572, 379, 216, 81]}, "seebeck_coefficient_with_scattering_by_density_of_states_microvolt_per_K": {"300 K": [264, 89, -10, 14], "600 K": [364, 174, 40, 30], "900 K": [441, 248, 93, 42]}, "seebeck_coefficient_by_axis_microvolt_per_K": {"a": {"300 K": [325, 146, 57, 33], "600 K": [446, 258, 134, 63], "900 K": [546, 354, 198, 86]}, "c": {"300 K": [360, 192, 133, 25], "600 K": [549, 361, 202, 51], "900 K": [628, 432, 244, 75]}}, "conductivity_over_relaxation_time_1e18_per_ohm_m_s": {"300 K": [0.095, 0.85, 5.0, 44], "600 K": [0.068, 0.64, 5.0, 44], "900 K": [0.055, 0.54, 4.8, 42]}, "conductivity_over_relaxation_time_by_axis_1e18_per_ohm_m_s": {"a": {"300 K": [0.12, 1.1, 5.0, 38], "600 K": [0.078, 0.73, 4.7, 37], "900 K": [0.056, 0.54, 4.4, 36]}, "c": {"300 K": [0.041, 0.4, 5.0, 58], "600 K": [0.047, 0.47, 5.5, 56], "900 K": [0.053, 0.53, 5.6, 54]}}, "undoped_seebeck_coefficient_microvolt_per_K": {"900 K": 344}, "undoped_seebeck_coefficient_with_scattering_by_density_of_states_microvolt_per_K": {"900 K": 621}, "undoped_seebeck_coefficient_by_axis_microvolt_per_K": {"a": {"900 K": 425}, "c": {"900 K": 202}}, "undoped_conductivity_over_relaxation_time_1e18_per_ohm_m_s": {"900 K": 0.00055}, "undoped_conductivity_over_relaxation_time_by_axis_1e18_per_ohm_m_s": {"a": {"900 K": 0.00052}, "c": {"900 K": 0.00059}}, "undoped_carriers_of_each_sign_per_cm3": {"900 K": 6900000000000000.0}, "fermi_level_below_the_valence_band_top_eV": {"300 K": [-0.03, 0.04, 0.18, 0.46], "600 K": [-0.14, -0.02, 0.14, 0.46], "900 K": [-0.29, -0.11, 0.1, 0.44]}, "conductivity_mass_in_electron_masses": {"300 K": [0.3, 0.33, 0.57, 0.64], "600 K": [0.42, 0.44, 0.57, 0.65], "900 K": [0.51, 0.52, 0.58, 0.67]}, "seebeck_mass_in_electron_masses": {"300 K": [0.28, 0.29, 0.62, 0.99], "600 K": [0.41, 0.44, 0.72, 0.97], "900 K": [0.61, 0.64, 0.79, 0.94]}, "highest_power_factor_over_relaxation_time_1e10_W_per_m_K2_s": {"300 K": 6.2, "600 K": 19, "900 K": 33}, "doping_at_that_power_factor_per_cm3": {"300 K": 3e+20, "600 K": 4e+20, "900 K": 5e+20}, "seebeck_coefficient_at_that_power_factor_microvolt_per_K": {"300 K": 68, "600 K": 104, "900 K": 126}, "with_a_coefficient_of_at_least_100_microvolt_per_K": {"highest_power_factor_over_relaxation_time_1e10_W_per_m_K2_s": {"300 K": 2.0}, "doping_at_that_power_factor_per_cm3": {"300 K": 1e+19}, "seebeck_coefficient_at_that_power_factor_microvolt_per_K": {"300 K": 137}}, "gap_of_these_bands_eV": 1.48}, "structure": {"cell": {"a": 7.726, "c": 21.998}, "sites": [["Ag", "18f", 0.0058, 0.3626, 0.3693], ["Y", "6c", 0, 0, 0.1677], ["Te", "18f", 0.0007, 0.3187, 0.5734]], "relaxed_in": "r²SCAN+rVV10", "starting_structure": "a calculated one from the Open Quantum Materials Database"}, "ground_state": {"method": "r²SCAN+rVV10", "program": "dft", "energy_above_hull_meV_per_atom": 11, "magnetic_order": "none"}, "notes_on_the_results": {"notes": ["The bands are r²SCAN's, corrected by a fit to HSE06's own levels at 34 k-points. Near the edges the fit misses a point that is left out of it by about 4 meV, on average.", "The bands have a gap of 1.48 eV, against a gap of 1.16 eV in r²SCAN with spin–orbit coupling.", "Within 0.3 eV of their top, the valence bands have maxima at Γ (one valley) and at Γ (one valley, 0.23 eV lower).", "The undoped values hang on the gap, and the coefficient above all on the assumption that electrons and holes have the same relaxation time. At 900 K they hold only for a perfect crystal, since a real one's defects can outnumber so few carriers. At 300 and 600 K the gap is too wide for the sums to give them.", "The highest power factor is sought among the dopings of 10¹⁷ to 10²¹ per cm³ that give the coefficient the carriers' own sign, and leave the Fermi level within 0.5 eV of the gap. At 300 K its coefficient is under 100 μV/K in size, so the carriers' own conduction of heat would leave a poor thermoelectric."]}, "run_times": {"this_property": ["r²SCAN single point, 2 runs (14 atoms): 13 s (3×3×3 k-mesh) and 26 s (100 k-points) on 4 vCPUs (AMD EPYC).", "r²SCAN single point with band energies (14 atoms, 3×3×3 k-mesh, bands at 52 k-points): 16 s on 16 vCPUs (AMD EPYC).", "r²SCAN single point with band energies (14 atoms, 3×3×3 k-mesh, bands at 4 k-points): 15 s on 4 vCPUs (AMD EPYC).", "r²SCAN+SOC single point with band energies, 8 runs (14 atoms, 3×3×3 k-mesh): from 23 s (bands at 4 k-points) to 1.8 min (bands at 45 k-points) on 16 vCPUs (Intel Xeon), summing to 6.8 min.", "Gaussian-process model of a hybrid's correction to the bands, 3 runs: 2 s each on 4 vCPUs (AMD EPYC), summing to 6 s.", "HSE06+SOC single point with band energies, 5 runs (14 atoms, 16 k-points, bands at 6 k-points, light settings): 2.6 to 3.8 min each on 32 vCPUs (Intel Xeon), summing to 16 min.", "BoltzTraP2, band interpolation and Boltzmann transport (14 atoms, 10 bands, 195 irreducible k-points): 11 s on 4 vCPUs (AMD EPYC).", "BoltzTraP2, band interpolation and search for valleys (14 atoms, 10 bands, 195 irreducible k-points): 6 s on 4 vCPUs (AMD EPYC).", "Together these used 11 vCPU-hours."]}}